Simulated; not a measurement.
{"formula": "UB2", "space_group": "P6/mmm", "property": "orbital make-up of the electronic states", "method": {"name": "r²SCAN, with Löwdin's projections of the states", "program": "our DFT code", "known_error": "In our tests on 61 crystals, our DFT code and VASP agreed within 0.05 eV on a centre and 1 point on a share nine times in ten, but another choice of orbitals often changes a share by 10 to 60% of itself, and typically moves a centre by 0.1 eV, or by 0.3 for an early metal's d and 0.7 for a metal's p."}, "notes": ["Our DFT code projects the states on free atoms' orbitals, made orthogonal by Löwdin's method, and our own script averages over energy, so counts and shares are approximate.", "A shell's centre is the mean energy of the middle 80% of its filled states, over all its element's atoms, and its marks are the means around their 10% and 90% points. Its count includes its share of the bonds, so a formally empty shell has one too.", "Energies are from the Fermi level, and states are counted down to −12 eV, or −17 for U 6d and B 2p. A shell may have gaps between its marks, so its centre is a mean and needn't be a level. Weight in a distant band can pull a mark far out, and the centre too.", "In reality the 5f states of U are much changed by spin–orbit coupling and by correlation, which are left out, so their figures are only a rough guide.", "Densities of states are of both spins, and are converged to about 5%, except beside narrow peaks and in dips. Those at the Fermi level are averaged over about 0.1 eV, so beside a steep edge they take in its tail.", "The rest of the states lies in shells that aren't named, such as most elements' outer s, or in no orbital, as between the atoms. Most metals' empty p shells aren't projected on, so their neighbours' counts and shares take in part of that weight.", "The d shell of U is wide enough to take in part of the neighbours' states, so its weight in the filled states and at the Fermi level can be too high.", "The remaining notes are on the crystal's structure and ground state.", "A partly filled 5f shell has several states in r²SCAN, and a calculation can end in one that is up to 0.1 eV per atom above the lowest, with another gap and another ranking of the magnetic orders. In our tests, r²SCAN's volumes for metals with moments on uranium ran from 4% too small to 7% too large.", "DFT can miss strong correlation in the 5f bands of uranium, so the real states at the Fermi level may be quite different.", "r²SCAN can give a metal moments that are too large, or that the real one lacks, and can choose the wrong order."], "caution": "The crystal's structure or ground state is in some doubt; see the notes after the results.", "structure": {"cell": {"a": 3.086, "c": 4.054}, "sites": [["U", "1a", 0, 0, 0], ["B", "2d", "1/3", "2/3", 0.5]], "relaxed_in": "r²SCAN", "starting_structure": "a measured one from the Crystallography Open Database"}, "values": {"filled_shells": {"U 6d": {"electrons_per_atom": 2.6, "centre_eV": -3.6, "lower_mark_eV": -9.4, "upper_mark_eV": -0.8}, "U 5f": {"electrons_per_atom": 2.9, "centre_eV": -1.03, "lower_mark_eV": -3.5, "upper_mark_eV": -0.2}, "B 2p": {"electrons_per_atom": 2.2, "centre_eV": -3.75, "lower_mark_eV": -8.1, "upper_mark_eV": -1.3}}, "states_at_the_fermi_level_per_eV_per_atom": 0.66, "mean_states_per_eV_per_atom_in_ranges_from_the_fermi_level": {"−1.5 to 0 eV": 0.72, "−0.3 to 0 eV": 0.91, "0 to 0.3 eV": 0.72, "0 to 1.5 eV": 1.16}, "shares_at_the_fermi_level_percent": {"U 5f": 77, "U 6d": 13, "B 2p": 7, "the rest": 3}, "states_at_the_fermi_level_per_eV_per_atom_of_its_element": {"U 6d": 0.25, "U 5f": 1.52, "B 2p": 0.067}}, "ground_state": {"method": "r²SCAN", "program": "our DFT code", "energy_above_hull_meV_per_atom": 0, "magnetic_order": "ferromagnetic", "kind_of_order_is_decided_in_this_method": false}, "notes_on_the_results": {"notes": ["Within 1.5 eV of the Fermi level the density of states, per eV and atom and averaged over about 0.1 eV, is highest (2.68) at the upper end of that range. Within 1.5 eV of the Fermi level it is lowest (0.54) at −1.00 eV.", "The remaining notes are on the crystal's structure and ground state.", "The ground state's moments on uranium are the spins alone, without the orbital moments that spin–orbit coupling brings. The real moments on uranium, and their order, may be quite different, and in many such metals they vanish.", "The magnetic order is undecided, since the lowest states are too close to rank with confidence.", "Spin–orbit coupling takes the ground state's density of states at the Fermi level from 0.66 to 0.96 per eV per atom. So large a change may come from a sharp peak, and is then unreliable."]}, "run_times": {"this_property": ["Our DFT code, r²SCAN single point with density of states (3 atoms, 1,521 k-points, 9,216-point k-mesh for the density of states, spin-polarised): 18 s on 4 vCPUs (AMD EPYC)."]}}